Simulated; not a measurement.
{"formula": "Cu2ZnSnSe4", "space_group": "I-42m", "property": "the optical frequencies, with the atoms that move in each", "method": {"name": "lattice dynamics at Γ, starting from the crystal as relaxed in vdW-DF2", "program": "VASP 6.6.1", "run_in": "vdW-DF2", "as_run": ["VASP calculated the vibrations at Γ from displacements in vdW-DF2, for the relaxed crystal."], "in_general": "The harmonic frequencies at the zone centre of the primitive cell are calculated in the ground state's own method and magnetic order, for a metal or an insulator. They leave out the longitudinal shift, anharmonicity and the rest of the zone, so they can't show that a crystal is stable. Against 15 or more crystals' measurements, r²SCAN's and HSE06's highest frequency was typically 2 or 3% off, more if soft. Our DFT code gives the force constants, or VASP the forces on displaced atoms, from which our own scripts take them. The scripts impose the crystal's symmetry and the acoustic sum rule, and find the modes."}, "notes": ["VASP calculated the vibrations at Γ from displacements in vdW-DF2, for the relaxed crystal."], "structure": {"cell": {"a": 5.956, "c": 11.913}, "sites": [["Cu", "4d", 0, 0.5, 0.25], ["Zn", "2a", 0, 0, 0], ["Sn", "2b", 0, 0, 0.5], ["Se", "8i", 0.2409, 0.2409, 0.1342]], "relaxed_in": "vdW-DF2", "starting_structure": "a calculated one from the Materials Project"}, "values": {"lowest_optical_vibration_at_Γ_in_cm⁻¹": 49, "highest_vibration_at_Γ_without_the_longitudinal_shift_in_cm⁻¹": 191}, "notes_on_the_results": {"notes": ["Optical vibrations at Γ in cm⁻¹, each with the element that has the largest share of its kinetic energy: 49 (80% Cu), 52 (×2, 39% Cu), 70 (36% Zn), 75 (×2, 40% Cu), 119 (78% Cu), 126 (×2, 57% Cu), 139 (100% Se), 144 (×2, 51% Se), 146 (100% Se), 157 (100% Se), 157 (×2, 67% Se), 167 (80% Se), 179 (×2, 56% Se), 180 (57% Se), 191 (47% Se).", "Each element's frequency in cm⁻¹, if one of its atoms moved in every primitive cell, all in step, with the other atoms held, as a root mean square over sites and directions: Cu 102, Zn 124, Sn 131 and Se 138. The root mean square of all the frequencies at Γ, with the three acoustic ones as zero, is 127 cm⁻¹."], "on_the_method": {"caveats": ["This is the stannite ordering. Neutron studies find the kesterite ordering, with Cu and Zn partly mixed."]}}, "run_times": {"this_calculation": ["VASP, vdW-DF2 forces in one displaced cell for Γ phonons, 16 runs (8 atoms, 432 k-points): 2.6 to 6.5 min each on 16 vCPUs, summing to 73 min."]}}